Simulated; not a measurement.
{"formula": "La2MgIr4P3", "space_group": "P-4m2", "property": "Mössbauer parameters", "of": {"nucleus": "193Ir"}, "method": {"name": "r²SCAN", "program": "dft", "known_error": "These runs use's own PAW data, which differ from the ground state's."}, "notes": ["Spin–orbit coupling is left out, which can move the gradients at and beside Ir. In our tests it moved some heavy elements' by next to nothing, and Bi's in Bi₂Se₃ by over half."], "structure": {"cell": {"a": 4.066, "c": 10.59}, "sites": [["La", "2g", 0, 0.5, 0.2535], ["Mg", "1a", 0, 0, 0], ["Ir", "1c", 0.5, 0.5, 0.5], ["Ir", "1d", 0, 0, 0.5], ["Ir", "2g", 0, 0.5, 0.8458], ["P", "1b", 0.5, 0.5, 0], ["P", "2g", 0, 0.5, 0.6275]], "relaxed_in": "r²SCAN", "starting_structure": "a calculated one from the Alexandria database"}, "values": {"sites": {"Ir1": {"isomer_shift_mm_per_s": -0.76, "quadrupole_splitting_mm_per_s": -1.48, "Vzz_1e21_V_per_m2": -9.58, "asymmetry": 0, "Vzz_axis": "along c"}, "Ir2": {"isomer_shift_mm_per_s": -0.72, "quadrupole_splitting_mm_per_s": -1.31, "Vzz_1e21_V_per_m2": -8.47, "asymmetry": 0, "Vzz_axis": "along c"}, "Ir3": {"isomer_shift_mm_per_s": 0.7, "quadrupole_splitting_mm_per_s": 6.01, "Vzz_1e21_V_per_m2": 38.5, "asymmetry": 0.26, "Vzz_axis": "at right angles to c"}}, "mean_isomer_shift_mm_per_s": -0.02}, "ground_state": {"method": "r²SCAN", "program": "dft", "energy_above_hull_meV_per_atom": 73, "magnetic_order": "none"}, "notes_on_the_results": {"notes": ["The parameters are for atoms at rest. Velocities are for the γ ray of 73 keV. The splitting has the sign of eQVzz, for the ground level's tabulated quadrupole moment Q of +751 mb (Stone, IAEA, INDC(NDS)-0833, 2021). A site's number counts its element's sites in the structure's order.", "By Löwdin's projections in the DFT code, Ir1's d orbitals hold 8.05 electrons, and dxy + dx²−y² − (dxz + dyz)/2 − dz² is −0.22, with z along the axis of Vzz; Ir2's d orbitals hold 8.02 electrons, and dxy + dx²−y² − (dxz + dyz)/2 − dz² is −0.13, with z along the axis of Vzz; Ir3's d orbitals hold 8.27 electrons, and dxy + dx²−y² − (dxz + dyz)/2 − dz² is −0.10, with z along the axis of Vzz. These counts move charge from anions to cations, so they compare only between sites with like neighbours, and to about 0.03 electron. A positive imbalance makes Vzz more positive, but uneven p orbitals, which aren't counted, often outweigh it.", "The isomer shift is against Ir metal, from the density at the nucleus by a straight line that is fitted to the measured shifts of 7 sites. So few sites make the known error itself unsure, and five of them are complex ions, which we calculated in salts of our own choice."]}, "run_times": {"this_property": ["r²SCAN single point with electric field gradients (10 atoms, 2,250 k-points): 4.2 min on 4 vCPUs (Intel Xeon).", "r²SCAN single point with electric field gradients on a coarser k-mesh as a check (10 atoms, 1,024 k-points): 76 s on 4 vCPUs (Intel Xeon).", "r²SCAN single point (10 atoms, 486 k-points): 35 s on 4 vCPUs (AMD EPYC).", "Together these used 24 vCPU-minutes."]}}